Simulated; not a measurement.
{"formula": "C10H12N2O2", "space_group": "P-1", "property": "spin–orbit splittings at the band edges", "method": {"name": "r²SCAN with spin–orbit coupling", "program": "dft", "known_error": "In our tests on 11 semiconductors with no atom heavier than tellurium, r²SCAN's split-off energies were typically 5% under the measured ones (in Carrier and Wei, arXiv:cond-mat/0403409), while its gaps are usually too narrow, and its spin splittings have had only one test against measurement (Sakano et al., arXiv:1205.3005)."}, "notes": ["The bands, and so the gap, were made self-consistent with spin–orbit coupling, with no atom moved.", "The crystal has an inversion, which with time reversal keeps every level twofold, so no band's spins are split.", "Coordinates of k are in the reciprocal axes of the conventional cell.", "The remaining notes are on the crystal's structure and ground state.", "In a crystal of molecules, the gap in r²SCAN+rVV10 was typically 35 to 45% narrower than by G₀W₀ in our tests."], "structure": {"cell": {"a": 5.254, "b": 7.996, "c": 11.089, "alpha": 78.23, "beta": 77.26, "gamma": 90.31}, "sites": [["C", "2i", 0.0307, 0.2768, 0.3428], ["C", "2i", 0.1342, 0.7071, 0.2845], ["C", "2i", 0.2586, 0.1973, 0.2831], ["C", "2i", 0.2724, 0.3728, 0.9498], ["C", "2i", 0.3063, 0.6331, 0.3707], ["C", "2i", 0.2972, 0.9495, 0.8344], ["C", "2i", 0.3408, 0.2314, 0.1499], ["C", "2i", 0.3774, 0.9864, 0.7032], ["C", "2i", 0.4019, 0.0865, 0.354], ["C", "2i", 0.4378, 0.8426, 0.9081], ["H", "2i", 0.072, 0.3247, 0.6718], ["H", "2i", 0.0941, 0.6583, 0.7167], ["H", "2i", 0.1884, 0.6573, 0.1986], ["H", "2i", 0.1311, 0.4579, 0.9157], ["H", "2i", 0.1219, 1.0032, 0.8803], ["H", "2i", 0.1629, 0.8466, 0.2616], ["H", "2i", 0.2691, 0.2546, 0.9152], ["H", "2i", 0.2692, 0.072, 0.6466], ["H", "2i", 0.3476, 0.5864, 0.5541], ["H", "2i", 0.3323, 0.0572, 0.4557], ["H", "2i", 0.374, 0.8167, 1.01], ["H", "2i", 0.467, 0.4356, 0.9151], ["O", "2i", 0.1976, 0.3403, 0.0848], ["O", "2i", 0.5057, 0.5584, 0.3342], ["N", "2i", 0.0203, 0.7277, 0.5374], ["N", "2i", 0.2398, 0.6496, 0.4927]], "relaxed_in": "r²SCAN+rVV10", "starting_structure": "a measured one from the Crystallography Open Database"}, "values": {"r²SCAN_gap_without_the_coupling_eV": 2.78, "r²SCAN_gap_with_the_coupling_eV": 2.78, "valence_top_at": "Γ", "conduction_bottom_at": "near k = (0.48, 0.42, 0.32)", "valence_spin_splitting_meV": 0, "valence_spin_splitting_coefficient_α_eV_Å": 0, "conduction_spin_splitting_meV": 0, "conduction_spin_splitting_coefficient_α_eV_Å": 0}, "ground_state": {"method": "r²SCAN+rVV10", "program": "dft", "energy_above_hull_meV_per_atom": 220, "magnetic_order": "none"}, "notes_on_the_results": {"notes": ["Without the coupling, neither edge is a threefold level that lies clear of the other bands, so no split-off energy is given.", "The remaining notes are on the crystal's structure and ground state.", "Its volume ends 9% smaller than in the measured structure from which it began. The calculation leaves out thermal and zero-point expansion."]}, "run_times": {"this_property": ["r²SCAN single point, 2 runs (52 atoms): 8 s (24 k-points) and 15 s (96 k-points) on 16 vCPUs (AMD EPYC).", "r²SCAN single point with band energies, 2 runs (52 atoms, 24 k-points): 9 s (bands at 30 k-points) and 28 s (bands at 107 k-points) on 16 vCPUs (AMD EPYC).", "r²SCAN+SOC single point with band energies (52 atoms, 24 k-points, with a search for the band edges over many further k-points): 18 s on 16 vCPUs (AMD EPYC).", "Together these used 21 vCPU-minutes."]}}